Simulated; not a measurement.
{"formula": "Ba2InNpS6", "space_group": "P2_1/c", "property": "orbital make-up of the electronic states", "method": {"name": "r²SCAN+rVV10, with Löwdin's projections of the states", "program": "our DFT code", "known_error": "In our tests on 61 crystals, our DFT code and VASP agreed within 0.05 eV on a centre and 1 point on a share nine times in ten, but another choice of orbitals often changes a share by 10 to 60% of itself, and typically moves a centre by 0.1 eV, or by 0.3 for an early metal's d and 0.7 for a metal's p."}, "notes": ["Our DFT code projects the states on free atoms' orbitals, made orthogonal by Löwdin's method, and our own script averages over energy, so counts and shares are approximate.", "A shell's centre is the mean energy of the middle 80% of its filled states, over all its element's atoms, and its marks are the means around their 10% and 90% points. Its count includes its share of the bonds, so a formally empty shell has one too.", "Energies are from the valence-band top, and states are counted down to −12 eV, or −17 for Ba 5p, In 5s, In 5p, Np 6d and S 3p. A shell may have gaps between its marks, so its centre is a mean and needn't be a level. Weight in a distant band can pull a mark far out, and the centre too.", "In reality the 5f states of Np are much changed by spin–orbit coupling and by correlation, which are left out, so their figures are only a rough guide.", "The shares of the highest filled and the lowest empty state are means over any states that are degenerate with them. Those within 0.3 eV can differ, since a flatter band nearby can outweigh that state.", "The rest of the states lies in shells that aren't named, such as most elements' outer s, or in no orbital, as between the atoms. Most metals' empty p shells aren't projected on, so their neighbours' counts and shares take in part of that weight.", "The empty d shell of Ba is projected on for the shares, and not for the counts.", "The d shells of Ba and Np are wide enough to take in part of the neighbours' states, so their weight in the filled states can be too high.", "These states are calculated without spin–orbit coupling, which would split Ba 5p and In 5p.", "The remaining notes are on the crystal's structure and ground state.", "A partly filled 5f shell has several states in r²SCAN, and a calculation can end in one that is up to 0.1 eV per atom above the lowest, with another gap and another ranking of the magnetic orders.", "The ground state's moments on neptunium are the spins alone, without the orbital moments that spin–orbit coupling brings. The real moments on neptunium, and their order, may be quite different, or they may vanish.", "r²SCAN puts the filled 5f levels of neptunium too high and the empty ones too low, so the real gap may be much wider than r²SCAN's.", "With spin–orbit coupling a gap in r²SCAN+rVV10 is usually too narrow, so it needn't be nearer the real one than the gap without.", "r²SCAN+rVV10 can choose the wrong magnetic order, or give one to a crystal that really has none."], "structure": {"cell": {"a": 7.059, "b": 7.274, "c": 12.315, "beta": 124.64}, "sites": [["Ba", "4e", 0.2327, 0.0594, 0.7485], ["In", "2a", 0, 0, 0], ["Np", "2d", 0.5, 0, 0.5], ["S", "4e", 0.1668, 0.2031, 0.4615], ["S", "4e", 0.2606, 0.7057, 0.4626], ["S", "4e", 0.3242, 0.0083, 0.25]], "relaxed_in": "r²SCAN+rVV10", "starting_structure": "a calculated one from the Alexandria database"}, "values": {"filled_shells": {"Ba 5p": {"electrons_per_atom": 6.0, "centre_eV": -12.21, "lower_mark_eV": -12.9, "upper_mark_eV": -11.2}, "In 5s": {"electrons_per_atom": 0.9, "centre_eV": -6.74, "lower_mark_eV": -12.8, "upper_mark_eV": -4.3}, "In 5p": {"electrons_per_atom": 1.6, "centre_eV": null, "lower_mark_eV": null, "upper_mark_eV": -2.6}, "Np 6d": {"electrons_per_atom": 2.7, "centre_eV": null, "lower_mark_eV": null, "upper_mark_eV": -1.9}, "Np 5f": {"electrons_per_atom": 3.9, "centre_eV": -1.22, "lower_mark_eV": -2.3, "upper_mark_eV": -0.3}, "S 3p": {"electrons_per_atom": 4.8, "centre_eV": -2.02, "lower_mark_eV": -3.9, "upper_mark_eV": -0.8}}, "shares_within_0.3_eV_of_the_valence_band_top_percent": {"Np 5f": 61, "S 3p": 31, "Ba 5d": 2, "In 5s": 1, "In 5p": 1, "Np 6d": 1, "the rest": 3}, "shares_within_0.3_eV_of_the_conduction_band_bottom_percent": {"Np 5f": 63, "S 3p": 25, "In 5s": 3, "In 5p": 2, "Ba 5d": 2, "Np 6d": 1, "the rest": 5}, "shares_of_the_highest_filled_state_percent": {"Np 5f": 54, "S 3p": 41, "Ba 5d": 1, "In 5p": 1, "Np 6d": 1, "the rest": 2}, "shares_of_the_lowest_empty_state_percent": {"Np 5f": 67, "S 3p": 20, "In 5s": 4, "In 5p": 2, "Ba 5d": 2, "Np 6d": 1, "the rest": 5}, "other_spins_edge_below_the_valence_band_top_eV": 0.54, "other_spins_edge_above_the_conduction_band_bottom_eV": 1.11, "top_and_bottom_have_opposite_spins": false}, "ground_state": {"method": "r²SCAN+rVV10", "program": "our DFT code", "energy_above_hull_meV_per_atom": 65, "magnetic_order": "ferromagnetic"}, "notes_on_the_results": {"notes": ["Part of In 5p lies far down, among the s bands, which pull its lower mark down to −12.7 eV, and can pull its centre too, which comes out at −6.57 eV, so neither is given as a value.", "Part of Np 6d lies far down, among the s bands, which pull its lower mark down to −12.3 eV, and can pull its centre too, which comes out at −4.57 eV, so neither is given as a value.", "The highest energy at which Ba 5p holds most of the states is −12.02 eV, with no empty range between that and the next filled states."]}, "run_times": {"this_property": ["Our DFT code, r²SCAN+rVV10 single point with density of states, 2 runs (20 atoms, 48 k-points, 384-point k-mesh for the density of states, spin-polarised): 2.8 to 3.5 min each on 16 vCPUs (Intel Xeon).", "Of these, the runs added for the analysis of the shells (methods run: r²SCAN+rVV10) used 45 vCPU-minutes.", "Of these, the runs added for the analysis of the band edges (methods run: r²SCAN+rVV10) used 56 vCPU-minutes.", "A calculation may also rest on runs that weren't added for it."]}}